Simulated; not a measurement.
{"formula": "Co2Ni2Pt5", "space_group": "C2/m", "property": "electric field gradients and quadrupole couplings", "method": {"name": "r²SCAN", "program": "our DFT code", "known_error": "These runs use our DFT code's usual PAW data, as the ground state did."}, "notes": ["The gradients are for atoms at rest. Vzz is the tensor's principal value of largest size. A coupling is the size of eQVzz/h, for the isotope's tabulated quadrupole moment Q (Stone, IAEA, INDC(NDS)-0833, 2021). A site's number counts its element's sites in the structure's order.", "Spin–orbit coupling is left out, which can move the gradients at and beside Pt. In our tests it moved some heavy elements' by next to nothing, and Bi's in Bi₂Se₃ by over half.", "The gradients are those of the magnetic state, whose order, uneven filling of the orbitals or slight distortion can give a site a gradient or an asymmetry that the structure's symmetry forbids. Where it makes a site's atoms differ, the largest is given. An NQR line leaves out the hyperfine field of that order, which would split it.", "The remaining notes are on the crystal's structure and ground state.", "r²SCAN puts the magnetic metals Cr, Fe and Co too low in energy beside many of their compounds, so one that has been made can seem unstable, most of all where that element is among its competing phases.", "r²SCAN can give a metal moments that are too large, or that the real one lacks, and can choose the wrong order."], "caution": "Some of these results are doubtful; see the notes after them.", "values": {"sites": {"Co": {"Vzz_1e21_V_per_m2": -4.03, "asymmetry": 0.45, "isotope": "59Co", "quadrupole_coupling_size_MHz": 40.9, "highest_NQR_line_MHz": 8.59}, "Ni": {"Vzz_1e21_V_per_m2": 2.39, "asymmetry": 0.42, "isotope": "61Ni", "quadrupole_coupling_size_MHz": 9.35, "highest_NQR_line_MHz": 4.81}, "Pt1": {"Vzz_1e21_V_per_m2": 7.58, "asymmetry": 0.97}, "Pt2": {"Vzz_1e21_V_per_m2": -5.92, "asymmetry": 0.79, "Vzz_axis": "at 33° to its shortest bond (to Pt)"}, "Pt3": {"Vzz_1e21_V_per_m2": 3.17, "asymmetry": 0.68, "Vzz_axis": "along its bonds to Co and Ni"}}}, "structure": {"cell": {"a": 8.537, "b": 3.727, "c": 8.098, "beta": 108.93}, "sites": [["Co", "4i", 0.3298, 0, 0.1073], ["Ni", "4i", 0.3324, 0, 0.4438], ["Pt", "2a", 0, 0, 0], ["Pt", "4i", 0.0036, 0, 0.3391], ["Pt", "4i", 0.3245, 0, 0.7766]], "relaxed_in": "r²SCAN", "starting_structure": "a calculated one from the Alexandria database"}, "ground_state": {"method": "r²SCAN", "program": "our DFT code", "energy_above_hull_meV_per_atom": 39, "magnetic_order": "ferromagnetic"}, "notes_on_the_results": {"notes": ["By Löwdin's projections in our DFT code, Pt1's d orbitals hold 9.02 electrons, and dxy + dx²−y² − (dxz + dyz)/2 − dz² is −0.03, with z along the axis of Vzz; Pt2's d orbitals hold 9.02 electrons, and dxy + dx²−y² − (dxz + dyz)/2 − dz² is +0.06, with z along the axis of Vzz; Pt3's d orbitals hold 9.02 electrons, and dxy + dx²−y² − (dxz + dyz)/2 − dz² is −0.03, with z along the axis of Vzz. These counts move charge from anions to cations, so they compare only between sites with like neighbours, and to about 0.03 electron. A positive imbalance makes Vzz more positive, but uneven p orbitals, which aren't counted, often outweigh it.", "The gradient at Pt1, Pt2 and Pt3 is what is left of large parts that cancel.", "The gradient at Ni is less sure than the known error says. In our repeats of gradients over 0.3 × 10²¹ V/m² that passed our other checks, our DFT code's and VASP's sizes differed by over a quarter at 17 of 48 sites of Ni, against 4% of the sites of most other elements.", "At Co and Ni, a coarser mesh of k-points may change the gradient by up to a quarter, or by 0.04 × 10²¹ V/m² where it is small.", "We haven't compared a gradient at Pt1, Pt2 and Pt3 with measurement, so the known error doesn't cover it.", "Where the asymmetry is near 1, Vzz's sign and axis say little."]}, "run_times": {"this_property": ["Our DFT code, r²SCAN single point with electric field gradients (9 atoms, 3,456 k-points, spin-polarised): 6.0 min on 16 vCPUs (Intel Xeon).", "Our DFT code, r²SCAN single point with electric field gradients on a coarser k-mesh as a check (9 atoms, 1,701 k-points, spin-polarised): 3.1 min on 16 vCPUs (Intel Xeon).", "Our DFT code, r²SCAN single point (9 atoms, 735 k-points, spin-polarised): 42 s on 16 vCPUs (AMD EPYC).", "Together these used 2.6 vCPU-hours."]}}